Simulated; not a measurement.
{"formula": "Hf3PdAl3", "space_group": "Cmcm", "property": "electric field gradients and quadrupole couplings", "method": {"name": "r²SCAN", "program": "our DFT code", "known_error": "In our tests on 74 crystals, 83 quadrupole couplings of various elements lay typically 10% from the measured ones, and within 25% four times in five, though small ones can be far off."}, "notes": ["The gradients are for atoms at rest. Vzz is the tensor's principal value of largest size. A coupling is the size of eQVzz/h, for the isotope's tabulated quadrupole moment Q (Stone, IAEA, INDC(NDS)-0833, 2021). A site's number counts its element's sites in the structure's order.", "Spin–orbit coupling is left out, which can move the gradients at and beside Hf. In our tests it moved some heavy elements' by next to nothing, and Bi's in Bi₂Se₃ by over half.", "The gradient at Pd is what is left of large parts that cancel. In our repeats of gradients over 0.3 × 10²¹ V/m² that passed our other checks, our DFT code's and VASP's sizes differed by over a quarter at 3 of 36 sites of Pd and 12 of 55 of Pt."], "caution": "Some of these results are doubtful; see the notes after them.", "structure": {"cell": {"a": 3.378, "b": 10.717, "c": 14.089}, "sites": [["Hf", "4c", 0, 0.0091, 0.25], ["Hf", "8f", 0, 0.307, 0.5935], ["Pd", "4a", 0, 0, 0], ["Al", "4c", 0, 0.2725, 0.25], ["Al", "8f", 0, 0.4107, 0.1037]], "relaxed_in": "r²SCAN", "starting_structure": "a calculated one from the Alexandria database"}, "values": {"sites": {"Hf1": {"Vzz_1e21_V_per_m2": -18.2, "asymmetry": 0.54, "isotope": "177Hf", "quadrupole_coupling_size_MHz": 1484, "highest_NQR_line_MHz": 308}, "Hf2": {"Vzz_1e21_V_per_m2": -16.2, "asymmetry": 0.24, "isotope": "177Hf", "quadrupole_coupling_size_MHz": 1318, "highest_NQR_line_MHz": 281}, "Pd": {"Vzz_1e21_V_per_m2": -7.33, "asymmetry": 0.56, "isotope": "105Pd", "quadrupole_coupling_size_MHz": 117, "highest_NQR_line_MHz": 33.3}, "Al1": {"Vzz_1e21_V_per_m2": 2.6, "asymmetry": 0.01, "Vzz_axis": "along a", "isotope": "27Al", "quadrupole_coupling_size_MHz": 9.21, "highest_NQR_line_MHz": 2.76}, "Al2": {"Vzz_1e21_V_per_m2": 1.49, "asymmetry": 0.78, "Vzz_axis": "along a", "isotope": "27Al", "quadrupole_coupling_size_MHz": 5.27, "highest_NQR_line_MHz": 1.45}}}, "ground_state": {"method": "r²SCAN", "program": "our DFT code", "energy_above_hull_meV_per_atom": 84, "magnetic_order": "none"}, "notes_on_the_results": {"notes": ["By Löwdin's projections, Al1's p orbital along the axis of Vzz holds 0.74 electrons, and the two across it 0.85 each on average; Al2's p orbital along the axis of Vzz holds 0.76 electrons, and the two across it 0.85 each on average. These counts move charge from anions to cations, so they compare only between sites with like neighbours, and to about 0.03 electron. In our tests an imbalance of under 0.2 electron followed the gradient poorly.", "At Hf1, Hf2 and Pd, a coarser mesh of k-points may change the gradient by up to a quarter, or by 0.04 × 10²¹ V/m² where it is small."]}, "run_times": {"this_property": ["Our DFT code, r²SCAN single point with electric field gradients, 2 runs (14 atoms): 26 s (384 k-points) and 58 s (900 k-points) on 16 vCPUs (Intel Xeon).", "Our DFT code, r²SCAN single point (14 atoms, 384 k-points): 45 s on 16 vCPUs (Intel Xeon).", "Together these used 34 vCPU-minutes."]}}